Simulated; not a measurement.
{"formula": "YSe2", "space_group": "P2_1/c", "property": "Seebeck coefficient against doping and temperature", "of": {"carriers": "electrons"}, "method": {"name": "Boltzmann equation at a constant relaxation time, on HSE06's bands with spin–orbit coupling, as our own script fitted them to its levels and r²SCAN's", "program": "The DFT code and BoltzTraP2 26.3.1", "known_error": "In our tests on 16 doped crystals with gaps under 1 eV in r²SCAN, it missed 66 measured coefficients by 20 μV/K in the median, and nine in ten by under 70. Our checks add no k-points between the lines that a note describes, so a value can occasionally be off by several times what they show, above all where many bands cross near an edge, as in a supercell."}, "notes": ["Each mass is that of one parabolic band with as many electrons and the same conductivity or Seebeck coefficient. Those are of the electrons alone, and count the undoped crystal's own among them.", "The values without an axis are for grains of all orientations side by side. In so low a symmetry the axes are the conductivity's principal ones, which are found anew at each doping and temperature.", "While one sign of carrier conducts, the coefficient depends on how the relaxation time changes with energy, and not on its length. The second set of values has scattering in proportion to the density of states, which in doped crystals missed measurements by more, nearly always falling short, and sometimes had the wrong sign.", "Doping only moves the Fermi level in the static crystal's bands, which is crude at 10²¹ per cm³. Phonon drag and polarons are left out, and whether the crystal can be so doped or so heated isn't calculated."], "caution": "Some of these results are doubtful; see the notes after them.", "values": {"net_doping_per_cm3": [1e+18, 1e+19, 1e+20, 1e+21], "seebeck_coefficient_microvolt_per_K": {"300 K": [-364, -181, -57, null], "600 K": [-329, -268, -103, null], "900 K": [147, -225, -145, null]}, "seebeck_coefficient_with_scattering_by_density_of_states_microvolt_per_K": {"300 K": [-312, -136, -42, null], "600 K": [-387, -222, -72, null], "900 K": [-181, -248, -94, null]}, "seebeck_coefficient_by_axis_microvolt_per_K": {"best conducting": {"300 K": [null, null, -58, null], "600 K": [-250, -268, -101, null], "900 K": [274, -165, -157, null]}, "second": {"300 K": [null, null, -60, null], "600 K": [-355, -270, -109, null], "900 K": [91, -250, -138, null]}, "third": {"300 K": [null, -183, -52, null], "600 K": [-452, -265, -97, null], "900 K": [-395, -308, -134, null]}}, "conductivity_over_relaxation_time_1e18_per_ohm_m_s": {"300 K": [0.076, 0.74, 7.5, null], "600 K": [0.087, 0.74, 7.4, null], "900 K": [0.51, 0.84, 7.1, null]}, "conductivity_over_relaxation_time_by_axis_1e18_per_ohm_m_s": {"best conducting": {"300 K": [null, 0.87, 9.0, null], "600 K": [0.11, 0.87, 8.8, null], "900 K": [0.85, 1.1, 8.6, null]}, "second": {"300 K": [null, null, 8.7, null], "600 K": [0.099, 0.85, 8.8, null], "900 K": [0.53, 0.98, 8.3, null]}, "third": {"300 K": [null, 0.49, 4.7, null], "600 K": [0.051, 0.48, 4.6, null], "900 K": [0.14, 0.48, 4.3, null]}}, "undoped_seebeck_coefficient_microvolt_per_K": {"300 K": 452, "600 K": 289, "900 K": 225}, "undoped_seebeck_coefficient_with_scattering_by_density_of_states_microvolt_per_K": {"300 K": -586, "600 K": -240, "900 K": -131}, "undoped_seebeck_coefficient_by_axis_microvolt_per_K": {"best conducting": {"300 K": 709, "600 K": 434, "900 K": 334}, "second": {"300 K": null, "600 K": 221, "900 K": 173}, "third": {"300 K": null, "600 K": null, "900 K": null}}, "undoped_conductivity_over_relaxation_time_1e18_per_ohm_m_s": {"300 K": 0.00011, "600 K": 0.055, "900 K": 0.54}, "undoped_conductivity_over_relaxation_time_by_axis_1e18_per_ohm_m_s": {"best conducting": {"300 K": 0.0002, "600 K": 0.097, "900 K": 0.94}, "second": {"300 K": null, "600 K": 0.055, "900 K": 0.55}, "third": {"300 K": null, "600 K": 0.013, "900 K": 0.12}}, "undoped_carriers_of_each_sign_per_cm3": {"300 K": 490000000000000.0, "600 K": 2.5e+17, "900 K": 2.5e+18}, "fermi_level_above_the_conduction_band_bottom_eV": {"300 K": [-0.04, 0.03, 0.2, null], "600 K": [-0.14, -0.02, 0.19, null], "900 K": [-0.18, -0.08, 0.16, null]}, "conductivity_mass_in_electron_masses": {"300 K": [0.37, 0.38, 0.38, null], "600 K": [0.38, 0.38, 0.38, null], "900 K": [0.39, 0.39, 0.4, null]}, "seebeck_mass_in_electron_masses": {"300 K": [0.37, 0.38, 0.42, null], "600 K": [0.39, 0.4, 0.4, null], "900 K": [0.41, 0.41, 0.42, null]}, "highest_power_factor_over_relaxation_time_1e10_W_per_m_K2_s": {"300 K": null, "600 K": null, "900 K": 28}, "doping_at_that_power_factor_per_cm3": {"300 K": null, "600 K": null, "900 K": 7e+20}, "seebeck_coefficient_at_that_power_factor_microvolt_per_K": {"300 K": null, "600 K": null, "900 K": -92}, "with_a_coefficient_of_at_least_100_microvolt_per_K": {"highest_power_factor_over_relaxation_time_1e10_W_per_m_K2_s": {"600 K": 8.2, "900 K": null}, "doping_at_that_power_factor_per_cm3": {"600 K": 7e+19, "900 K": null}, "seebeck_coefficient_at_that_power_factor_microvolt_per_K": {"600 K": -130, "900 K": null}}, "gap_of_these_bands_eV": 0.54}, "structure": {"cell": {"a": 8.275, "b": 4.084, "c": 8.26, "beta": 90.18}, "sites": [["Y", "4e", 0.2256, 0.221, 0.3733], ["Se", "4e", 0.1299, 0.742, 0.1255], ["Se", "4e", 0.4973, 0.6867, 0.3807]], "relaxed_in": "r²SCAN", "starting_structure": "a calculated one from the Alexandria database"}, "ground_state": {"method": "r²SCAN", "program": "dft", "energy_above_hull_meV_per_atom": 23, "magnetic_order": "none"}, "notes_on_the_results": {"notes": ["The bands are r²SCAN's, corrected by a fit to HSE06's own levels at 50 k-points. Near the edges the fit misses a point that is left out of it by about 9 meV, on average.", "The bands have a gap of 0.54 eV, against a gap of 0.27 eV in r²SCAN with spin–orbit coupling. HSE06 was made self-consistent on a thin k-mesh, which can widen a narrow gap by about 0.05 eV.", "Within 0.3 eV of their bottom, the conduction bands have minima at Γ (one valley).", "The sums count the calculated bands' states within 1.2 eV of the band edges, with BoltzTraP2's limit on the Fermi function's argument (fd._FD_XMAX) set to 60. For the second set, our script finds the mean squared velocity at each energy in bins of 0.005 meV, on up to eight randomly shifted k-meshes.", "BoltzTraP2 interpolated the bands from 1,242 k-points that symmetry leaves distinct, and misses further points near the edges by about 7 meV. The crystal's lattice planes lie up to 8.3 Å apart, so each k-point near a band edge was put on a line of 12 across the zone, at right angles to those planes. As a check, the sums were repeated with lines of half as many, and with a Fourier series that is smoother from one line to the next, each time with other random shifts. That changes the given tables of Seebeck coefficients and conductivities by 5% or less, with a coefficient's size taken as at least 86 μV/K and at most 500. Any that it changes by over 5%, or doesn't give, is null, as is an axis's coefficient wherever its conductivity is. So is any mass or power factor that rests on one, or itself changes by over 10%, or whose best doping isn't settled.", "The undoped crystal's own electrons and holes change the coefficient by 10 μV/K or more up to 10¹⁸ per cm³ at 600 K and up to 10¹⁹ at 900 K, and the second set's often at heavier doping and lower temperature too. Those values, of which some even have their sign reversed, hang on the gap, and on giving electrons and holes the same relaxation time.", "The undoped values hang on the gap, and the coefficient above all on the assumption that electrons and holes have the same relaxation time. At 300, 600 and 900 K the two sets disagree even in its sign, so the bands alone don't settle it. At 300 K they hold only for a perfect crystal, since a real one's defects can outnumber so few carriers.", "A Seebeck coefficient is also null where the Fermi level would lie over 0.5 eV beyond the gap, which wasn't calculated.", "The highest power factor is sought among the dopings of 10¹⁷ to 10²¹ per cm³ that give the coefficient the carriers' own sign, and leave the Fermi level within 0.5 eV of the gap. At 900 K it is still rising at one of those limits. At 900 K its coefficient is under 100 μV/K in size, so the carriers' own conduction of heat would leave a poor thermoelectric.", "The remaining notes are on the crystal's structure and ground state.", "In r²SCAN, a gap as narrow as this crystal's is often half the real one, or less."]}, "run_times": {"this_property": ["r²SCAN+SOC single point with band energies, 13 runs (12 atoms, 72 k-points): from 19 s (bands at 8 k-points) to 58 s (bands at 89 k-points) on 16 vCPUs (Intel Xeon), summing to 9.7 min.", "Gaussian-process model of a hybrid's correction to the bands, 4 runs: 1 to 3 s each on 4 vCPUs, summing to 9 s.", "HSE06+SOC single point with band energies, 3 runs (12 atoms, 12 k-points, light settings): from 2.1 min (bands at 12 k-points) to 4.9 min (bands at 18 k-points) on 16 vCPUs (Intel Xeon), summing to 11 min.", "r²SCAN+SOC single point with band energies, 6 runs (12 atoms, 72 k-points): from 46 s (bands at 85 k-points) to 83 s (bands at 86 k-points) on 16 vCPUs (Intel Xeon), summing to 6.8 min.", "BoltzTraP2, band interpolation and Boltzmann transport, 3 runs (12 atoms, 5 bands): from 44 s to 88 s (both of those: 1,242 irreducible k-points) on 4 vCPUs (AMD EPYC), summing to 3.6 min.", "BoltzTraP2, band interpolation and search for valleys (12 atoms, 5 bands, 733 irreducible k-points): 58 s on 4 vCPUs (AMD EPYC).", "Together these used 7.5 vCPU-hours."]}}